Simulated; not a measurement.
{"formula": "PdAl2", "space_group": "I4/mmm", "property": "optical response and colour of a metal", "method": {"name": "r²SCAN", "program": "dft", "known_error": "In our tests on 21 metals, its reflectance near 633 nm missed the measured one by 4 percentage points in the median, but by 19 to 28 in copper, TiN and AuAl₂, and in an earlier test by 38 in VN."}, "notes": ["The spectrum is that of independent particles, without local fields or spin–orbit coupling. The free electrons' damping isn't calculated, but taken as 0.1 eV. The transitions between bands are smeared by 0.1 eV, and their lifetimes, which would smooth peaks and dips, are left out.", "A reflectance is a flat surface's at normal incidence, and the colour is that of its mirror reflection in daylight. They and ε are means over polarisations. The film is free-standing and has that mean ε, and the sunlight is AM1.5G. The sphere is far smaller than the wavelength, and a value for a range is a mean over photon energy. The dip is the lowest clear local minimum from 390 to 750 nm, and its place is only rough.", "The lowest plasmon is taken as the first energy at which ε₁ rises through zero with an ε₂ under 2, or under 5 if that zero is sharp. The strongest peak of energy loss can lie far higher. Over 8 eV ε₁ often grazes zero, so the plasmon can be many eV wide, and another zero could have counted. Its energy hasn't been tested against measurement."], "caution": "The crystal's structure or ground state is in some doubt; see the notes after the results.", "structure": {"cell": {"a": 3.317, "c": 8.13}, "sites": [["Pd", "2a", 0, 0, 0], ["Al", "4e", 0, 0, 0.3381]], "relaxed_in": "r²SCAN", "starting_structure": "a calculated one from the Alexandria database"}, "values": {"unscreened_plasma_energy_of_free_electrons_eV": 6.35, "least_unscreened_plasma_energy_over_polarisations_eV": 3.71, "polarisation_of_plasmon_and_onset": "across c", "lowest_plasmon_eV": 17.57, "interband_onset_eV": null, "reflectance_percent": {"450 nm": 56, "550 nm": 51, "633 nm": 56, "650 nm": 58}, "permittivity_at_633_nm": {"ε1": -1.3, "ε2": 17}, "dip_in_reflectance": {"wavelength_nm": 560, "reflectance_percent": 50}, "interband_ε2": {"0.5 eV": 32, "0.75 eV": 23, "1 eV": 15, "1.25 eV": 19, "1.5 eV": 27, "2 eV": 17, "3 eV": 18, "5 eV": 8.0}, "plasmonic_quality_−ε1/ε2_at_633_nm": 0.08, "colour_CIELAB": {"L*": 77, "a*": 3, "b*": -3, "C*": 5}, "sunlight_absorbed_by_an_opaque_piece_percent": 38, "daylight_through_a_10_nm_film_percent": 24, "width_of_hyperbolic_range_eV": 0.32, "absorption_of_a_small_sphere_in_water_um2_per_um3": {"400 to 700 nm": 13, "700 to 1350 nm": 4.0}, "mean_interband_ε2_from_800_to_2500_nm": 22}, "ground_state": {"method": "r²SCAN", "program": "dft", "energy_above_hull_meV_per_atom": 83, "magnetic_order": "none"}, "notes_on_the_results": {"notes": ["The free electrons' plasma energy is 6.35 eV (7.3 across c and 3.7 along c). The plasmon is given for light polarised across c, where the crystal conducts best. That polarisation's ε₁ first rises through zero at 2.21 eV, but with an ε₂ of 17 that is too damped to count as a plasmon. The lowest zero that is sharp, or has little loss, is the plasmon at 17.57 eV.", "Up to 8 eV, the mean ε₂ of the transitions between bands has local peaks of 34 at 0.6 eV, 27 at 1.5 eV and 20 at 2.5 eV. For light polarised across c, the ε₂ of the transitions between bands is already over 1 at 0.3 eV, the lowest energy that is looked at, so no onset is given. A clear window, in which it stays under 1 just above the plasmon, is looked for only where the plasmon lies under 5 eV.", "At 633 nm, by axis, ε is −6.2 + 16i across c and 8.3 + 21i along c. Depending on the polarisation, it reflects 59% across c and 50% along c, a contrast of 9 points.", "The absorption of a small sphere of it in water has no strong, clear peak between 0.5 and 5 eV, but rises to 69 μm² per μm³ by 5 eV. The sphere's plasmon needs ε₁ near −3.5 and a small ε₂.", "From 0.84 eV to 1.16 eV the crystal is hyperbolic: ε₁ is negative for one polarisation and positive for another, and in both larger in size than ε₂. The loss matters least at 0.97 eV, where ε is −42 + 25i across c and 15 + 8.9i along c. Its lower end is set by the positive ε₁, and just beyond it ε is 8.9 + 9.3i along c. Its upper end is set by the negative ε₁, and just beyond it ε is −22 + 22i across c.", "The remaining notes are on the crystal's structure and ground state.", "Another structure of this formula, one from the Materials Project in space group Fm-3m, lies 44 meV per atom below the crystal."]}, "run_times": {"this_property": ["r²SCAN single point with independent-particle optics (3 atoms, 1,600 k-points, 800-point k-mesh for the optics, 33 bands, k·p interpolation between the k-points): 23 s on 4 vCPUs (Intel Xeon)."]}}